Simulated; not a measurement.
{"formula": "Ba3SnTeS4", "space_group": "Cmcm", "property": "point defect", "of": {"defect": "K on Ba's site", "site": ["Ba", "8f", 0, 0.3456, 0.0164]}, "method": {"name": "HSE06 supercell at one k-point, with the atoms held where r²SCAN+rVV10 left them after a search in PBEsol, and corrected for its size", "program": "VASP 6.6.1, with our DFT code for the band gap and the permittivities, and pydefect 0.10.1 for the correction", "known_error": "Only two deep acceptors' levels were checked, which were 0.06 and 0.13 eV deeper than measured; it binds localised holes less deeply than our study in r²SCAN, by up to 2 eV in the widest gaps."}, "notes": ["Only the nearest neighbours are listed, so longer bonds may be left out.", "The remaining notes are on the crystal's structure and ground state.", "The gap in r²SCAN+rVV10 is typically 20 to 30% too narrow, by our tests.", "With spin–orbit coupling a gap in r²SCAN+rVV10 is usually too narrow, so it needn't be nearer the real one than the gap without."], "caution": "Some of these results are doubtful; see the notes after them.", "structure": {"cell": {"a": 6.968, "b": 16.442, "c": 9.795}, "sites": [["Ba", "4c", 0, 0.0498, 0.25], ["Ba", "8f", 0, 0.3456, 0.0164], ["Sn", "4c", 0, 0.8162, 0.25], ["Te", "4c", 0, 0.504, 0.25], ["S", "8f", 0, 0.1068, 0.5475], ["S", "8g", 0.2264, 0.2313, 0.25]], "relaxed_in": "r²SCAN+rVV10", "starting_structure": "a calculated one from the Open Quantum Materials Database"}, "values": {"host_band_gap_eV": 2.76, "stable_charges": [0, -1], "further_charges_may_be_stable": true, "transition_levels": [{"charges": "0/-1", "above_valence_band_eV": 0.38, "below_conduction_band_eV": 2.38}]}, "ground_state": {"method": "r²SCAN+rVV10", "program": "our DFT code", "energy_above_hull_meV_per_atom": 10, "magnetic_order": "none"}, "notes_on_the_results": {"notes": ["Charges from +1 to −1 were calculated, in a supercell of 54 atoms whose images lie 9.8 Å apart. There, at one mean-value k-point, away from Γ, VASP relaxed nine defect structures with PBEsol, and then, with r²SCAN+rVV10, the best at each charge that the defect held. A relaxation stops, often at its first step in the second functional, once it is predicted to gain under 4 meV more in the first or 8 meV in the second, and that gain is counted. One that runs out of steps may have up to 50 meV left. The size correction (after Kumagai and Oba) uses a static permittivity of 13 to 27 by axis. Of two sites it is on the one that is lowest at a charge of −1, by 0.14 eV in PBEsol. Its other charges were started only there, and on another site its levels may differ.", "VASP then ran HSE06 on two of the defect's structures and on the perfect cell, with the atoms held. Those are the states that were stable in r²SCAN or might become so, and the hybrid hasn't tested any other charge. The valence-band top is the perfect cell's highest level, moved by r²SCAN's step from its k-point to the true top, and the gap of 2.8 eV is HSE06's by our DFT code. These values leave out spin–orbit coupling, which narrows the ground state's gap by 0.13 eV.", "As the Fermi level rises through the gap, the defect's charge goes from 0 to −1. (0/−1) lies 0.38 eV above the valence-band top and 2.38 eV below the conduction-band bottom. No positive state was found to be stable in the gap (but no starting structure put a second hole into the first one's distortion).", "Counting from the valence-band top, the study from r²SCAN+rVV10's energies, in the same gap, has (0/−1) at 0.68 eV. That study's energy at a charge of 0 isn't plain r²SCAN's, whose self-interaction tends to spread a carrier. The trapped hole's energy is taken from its orbital, as calculated in the same structure without that carrier.", "At a charge of −1, it has 7 S at 3.45 to 4.02 Å, 2 Te at 3.48 to 3.60 Å and 1 Sn at 3.70 Å, where Ba had 7 S at 3.36 to 3.98 Å, 2 Te at 3.47 to 3.60 Å and 1 Sn at 3.73 Å. At a charge of 0, with one unpaired electron and 92% of the atoms' spin on two Te, it has 7 S at 3.39 to 4.13 Å, 2 Te at 3.65 to 4.03 Å and 1 Sn at 3.70 Å, where Ba had 7 S at 3.36 to 3.98 Å, 2 Te at 3.47 to 3.60 Å and 1 Sn at 3.73 Å.", "With self-interaction taken out, the study in r²SCAN traps a hole 0.68 eV from the valence-band top, at a charge of 0. Methods can differ by half an eV or more on such a carrier, even on one structure.", "HSE06 often makes so wide a gap too narrow, by a few tenths of an eV or, in the widest, by over 2 eV, so levels may lie further from one edge or both than is given, and one just inside the true gap may be missed."]}, "run_times": {"this_property": ["Our DFT code, r²SCAN single point, 2 runs (18 atoms): 21 s (72 k-points) and 22 s (24 k-points) on 4 vCPUs (AMD EPYC).", "Our DFT code, r²SCAN single point with band energies (18 atoms, 24 k-points, bands at 49 k-points): 18 s on 16 vCPUs (AMD EPYC).", "Our DFT code, r²SCAN single point with band energies (18 atoms, 24 k-points, bands at 8 k-points): 21 s on 4 vCPUs (AMD EPYC).", "Our DFT code, HSE06 single point (18 atoms, 32 k-points): 1.9 min on 32 vCPUs (Intel Xeon).", "Our DFT code, r²SCAN single point with band energies (18 atoms, 45 k-points, bands at 4 k-points): 22 s on 4 vCPUs (Intel Xeon).", "Our DFT code, r²SCAN DFPT Γ-point phonons, permittivity and Born charges with their ground state (18 atoms, 36 k-points, further k-points of its own for the field's response): 56 s on 16 vCPUs (AMD EPYC).", "Our DFT code, r²SCAN DFPT Γ-point phonons with their ground state (18 atoms, 120 k-points): 73 s on 16 vCPUs (AMD EPYC).", "pydefect, finite-size charge corrections, 20 runs: 2 to 6 s each on 4 vCPUs, summing to 67 s.", "Its runs, timed or not, include those on the perfect crystal, and the semilocal search for the defect's structures."]}}